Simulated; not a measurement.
{"formula": "CrFe2Pt", "space_group": "I-4m2", "property": "magnetocrystalline anisotropy and orbital moments", "method": {"name": "r²SCAN with spin–orbit coupling, in the projected form, by second variation, summed by tetrahedra", "program": "dft", "known_error": "On 20 ferromagnetic metals in our tests, given their measured structures and orders, it had the measured easy direction for 16 and the anisotropy constant within a factor of two for 10, but another order can reverse its sign. r²SCAN has no unique form for spins that can tilt. On 60 random magnets with small cells, in the DFT code but with smearing, older PAW data and coarser k-meshes, the spin–orbit part in its multicollinear form, which we trust less, differed from the projected form's by a median of 21%, and had the other sign for 6. In the projected form, second variation came within 10% of self-consistent runs for 56 of the 58 of those that had both."}, "notes": ["With so heavy an element, second variation can be a third off a self-consistent result.", "The anisotropy is for 0 K, and includes the dipolar energy. We haven't tested the orbital moments against measurements.", "The remaining notes are on the crystal's structure and ground state.", "r²SCAN puts the magnetic metals Cr, Fe and Co too low in energy beside many of their compounds, so one that has been made can seem unstable, most of all where that element is among its competing phases.", "r²SCAN can give a metal moments that are too large, or that the real one lacks, and can choose the wrong order."], "caution": "The crystal's structure or ground state is in some doubt; see the notes after the results.", "structure": {"cell": {"a": 3.739, "c": 7.576}, "sites": [["Cr", "2a", 0, 0, 0], ["Fe", "2b", 0, 0, 0.5], ["Fe", "2c", 0, 0.5, 0.25], ["Pt", "2d", 0, 0.5, 0.75]], "relaxed_in": "r²SCAN", "starting_structure": "a calculated one from the Alexandria database"}, "values": {"anisotropy_constant_MJ_per_m3": -1.19, "anisotropy_energy_meV_per_magnetic_atom": -0.13, "easy_plane_at_right_angles_to": "c", "direction_is_clear_of_the_k_point_error": true, "field_that_turns_it_out_of_the_plane_T": 5.0, "spin_magnetisation_T": 0.6, "orbital_moments_μB": {"spins along c": {"Cr": -0.006, "Fe1": 0.057, "Fe2": 0.064, "Pt": 0.063}, "spins along a": {"Cr": 0.006, "Fe1": 0.078, "Fe2": 0.068, "Pt": 0.063}}}, "ground_state": {"method": "r²SCAN", "program": "dft", "energy_above_hull_meV_per_atom": 88, "magnetic_order": "ferrimagnetic"}, "notes_on_the_results": {"notes": ["In the calculated order, spins are opposed in all of the Cr–Fe1 pairs at 2.64 Å and in all of the Cr–Fe2 pairs at 2.66 Å. An element's sites are numbered as they come in the structure. The real crystal's pattern can be another.", "Spin–orbit coupling is added to the collinear state by second variation. In r²SCAN the spin moments within atomic spheres are Cr −2.97, Fe1 3.01, Fe2 2.92, Pt 0.20 μB. The magnetic atoms are taken to be those of Cr, Fe1 and Fe2.", "The spins lie in the plane at right angles to c. Along c they cost 0.131 meV per magnetic atom more, so K = −1.19 MJ/m³, to within about 0.15 from the k-points and how they are summed.", "In meV per magnetic atom, the energy along a less that along c is made of −0.134 from spin–orbit coupling in second variation with smearing, −0.021 from removing the smearing and +0.024 from the dipolar fields between the atoms (without a sample's shape). Half the change in each element's spin–orbit energy is Cr +0.044, Fe −0.047, Pt −0.138. That splits what two elements cause together equally between them, and would add up to the first part if second order were exact.", "Orbital moments are means over a site's atoms, projected on orthogonalised (Löwdin) atomic orbitals, in second variation, and positive where parallel to the atom's spin.", "As a magnet it has no easy axis, and so no magnetic hardness.", "The dipolar part is summed over the spin density of the run without spin–orbit coupling. It leaves out each atom's field on itself, taking an atom to be all the points that lie nearest to it. With touching spheres as the atoms, it would be +0.023 meV per magnetic atom, in place of +0.024.", "In its projected form, r²SCAN sees the spin density only along the direction that is being tested, so a tilt of the spins away from that direction has no exchange field.", "The finest k-mesh has 23,328 points. The directions' energies are summed on it by tetrahedra, which have no smearing but converge more slowly with the k-mesh. The density, the spin and orbital moments and the elements' shares have a Gaussian smearing of 0.1 eV. The PAW data and the cutoff, of 627 eV, are the defaults of the DFT code.", "The remaining notes are on the crystal's structure and ground state.", "Another structure of this formula, one from Alexandria in space group P4/mmm, lies 60 meV per atom below the crystal."]}, "run_times": {"this_property": ["r²SCAN single point (4 atoms, 864 k-points, spin-polarised): 31 s on 4 vCPUs (Intel Xeon).", "NumPy and SciPy, dipolar sum over the spin density: 3 s on 4 vCPUs (Intel Xeon).", "r²SCAN single point with force-theorem magnetic anisotropy, continued from the converged state, 2 runs (4 atoms, 864 k-points, spin-polarised): 5.7 min (6,912-point k-mesh for the non-self-consistent bands) and 12 min (23,328-point k-mesh for the non-self-consistent bands) on 4 vCPUs (Intel Xeon).", "Together these used 72 vCPU-minutes."]}}